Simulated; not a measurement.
{"formula": "MnGaSi", "space_group": "I4/mmm", "property": "orbital make-up of the electronic states", "method": {"name": "r²SCAN, with Löwdin's projections of the states", "program": "our DFT code", "known_error": "In our tests on 61 crystals, our DFT code and VASP agreed within 0.05 eV on a centre and 1 point on a share nine times in ten, but another choice of orbitals often changes a share by 10 to 60% of itself, and typically moves a centre by 0.1 eV, or by 0.3 for an early metal's d and 0.7 for a metal's p."}, "notes": ["Our DFT code projects the states on free atoms' orbitals, made orthogonal by Löwdin's method, and our own script averages over energy, so counts and shares are approximate.", "A shell's centre is the mean energy of the middle 80% of its filled states, over all its element's atoms, and its marks are the means around their 10% and 90% points. Its count includes its share of the bonds, so a formally empty shell has one too.", "Energies are from the Fermi level, and states are counted down to −12 eV, or −17 for Ga 4s, Ga 4p and Si 3p. A shell may have gaps between its marks, so its centre is a mean and needn't be a level. Weight in a distant band can pull a mark far out, and the centre too.", "Densities of states are of both spins, and are converged to about 5%, except beside narrow peaks and in dips. Those at the Fermi level are averaged over about 0.1 eV, so beside a steep edge they take in its tail.", "The rest of the states lies in shells that aren't named, such as most elements' outer s, or in no orbital, as between the atoms. Most metals' empty p shells aren't projected on, so their neighbours' counts and shares take in part of that weight."], "values": {"filled_shells": {"Mn 3d": {"electrons_per_atom": 6.2, "centre_eV": -1.7, "lower_mark_eV": -4.5, "upper_mark_eV": -0.4}, "Ga 4s": {"electrons_per_atom": 1.1, "centre_eV": -6.49, "lower_mark_eV": -9.7, "upper_mark_eV": -2.4}, "Ga 4p": {"electrons_per_atom": 2.1, "centre_eV": -3.56, "lower_mark_eV": -8.5, "upper_mark_eV": -0.9}, "Si 3p": {"electrons_per_atom": 2.7, "centre_eV": -5.05, "lower_mark_eV": -10.5, "upper_mark_eV": -1.7}}, "states_at_the_fermi_level_per_eV_per_atom": 0.42, "mean_states_per_eV_per_atom_in_ranges_from_the_fermi_level": {"−1.5 to 0 eV": 0.8, "−0.3 to 0 eV": 0.56, "0 to 0.3 eV": 0.43, "0 to 1.5 eV": 0.42}, "shares_at_the_fermi_level_percent": {"Mn 3d": 68, "Ga 4p": 20, "Si 3p": 4, "Ga 4s": 2, "the rest": 5}, "states_at_the_fermi_level_per_eV_per_atom_of_its_element": {"Mn 3d": 0.85, "Ga 4s": 0.028, "Ga 4p": 0.25, "Si 3p": 0.052}}, "structure": {"cell": {"a": 2.94, "c": 18.331}, "sites": [["Mn", "4e", 0, 0, 0.1537], ["Ga", "4e", 0, 0, 0.4311], ["Si", "4e", 0, 0, 0.2884]], "relaxed_in": "r²SCAN", "starting_structure": "a calculated one from the Alexandria database"}, "ground_state": {"method": "r²SCAN", "program": "our DFT code", "energy_above_hull_meV_per_atom": 122, "magnetic_order": "none"}, "notes_on_the_results": {"notes": ["Within 1.5 eV of the Fermi level the density of states, per eV and atom and averaged over about 0.1 eV, is highest (1.38) at the lower end of that range. Within 1.5 eV of the Fermi level it is lowest (0.049) at +1.00 eV."]}, "run_times": {"this_property": ["Our DFT code, r²SCAN single point with density of states (6 atoms, 12×12×12 k-mesh, 23×23×23 k-mesh for the density of states): 18 s on 16 vCPUs (AMD EPYC)."]}}